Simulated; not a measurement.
{"formula": "BiOF", "space_group": "Pbcm", "property": "Bader charges", "method": {"name": "r²SCAN, with Bader's analysis of the density", "program": "our DFT code", "known_error": "In our tests on over 100 crystals, our DFT code's and VASP's mean charges of an element differed by 0.01 e in the median, and by about 0.3 e at most, in perchlorates, where our DFT code's match a calculation with all the electrons."}, "notes": ["A Bader charge is not an oxidation state: in a salt it's usually smaller, and in an alloy it also counts how the atoms share the space.", "Our own script averages the atoms' charges, and gives any maximum of the density on a bond between two like atoms of a non-metal or metalloid to those atoms.", "The values leave out spin–orbit coupling.", "The remaining notes are on the crystal's structure and ground state.", "With spin–orbit coupling a gap in r²SCAN is usually too narrow, so it needn't be nearer the real one than the gap without."], "structure": {"cell": {"a": 6.221, "b": 5.353, "c": 5.312}, "sites": [["Bi", "4d", 0.2064, 0.0156, 0.25], ["O", "4c", 0.9963, 0.25, 0], ["F", "4d", 0.3505, 0.4518, 0.25]], "relaxed_in": "r²SCAN", "starting_structure": "a calculated one from the Materials Project"}, "values": {"mean_charges_e": {"Bi": 2.06, "O": -1.23, "F": -0.83}, "mean_basin_volumes_Å3": {"Bi": 18.1, "O": 11.3, "F": 14.9}}, "ground_state": {"method": "r²SCAN", "program": "our DFT code", "energy_above_hull_meV_per_atom": 0, "magnetic_order": "none"}, "notes_on_the_results": {"notes": ["The remaining notes are on the crystal's structure and ground state.", "The crystal's relaxation began in space group P2_1/c with 12 atoms in the primitive cell, and ended within 0.03 Å of the higher symmetry of space group Pbcm.", "Without spin–orbit coupling, a wide gap in r²SCAN of an oxide of Bi is typically within about 10% of the measured edge of absorption."]}, "run_times": {"this_property": ["Our DFT code, r²SCAN single point with Bader charges (12 atoms, 200 k-points): 14 s on 4 vCPUs (AMD EPYC)."]}}